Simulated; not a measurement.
{"formula": "Ca3Al2N4", "space_group": "C2/c", "property": "point defect", "of": {"defect": "Li on Ca's site", "site": ["Ca", "4e", 0, 0.1014, 0.25]}, "method": {"name": "DD-RSH-CAM supercell at one k-point, with the atoms held where r²SCAN left them after a search in PBEsol, and corrected for its size", "program": "VASP 6.6.1, with our DFT code for the band gap and the permittivities, and pydefect 0.10.1 for the correction", "known_error": "Four deep acceptors' levels were 0.4 to 1.2 eV deeper than measured."}, "notes": ["VASP then ran DD-RSH-CAM on four of the defect's structures and on the perfect cell, with the atoms held. Those are the states that were stable in r²SCAN or might become so, and the hybrid hasn't tested any other charge. The valence-band top is the perfect cell's highest level, moved by r²SCAN's step from its k-point to the true top, and the gap of 4.5 eV is DD-RSH-CAM's by our DFT code. DD-RSH-CAM's share of exact exchange falls from 100% at short range to 20% at long range, which is the inverse of the crystal's electronic permittivity, and is half way between at 0.3 Å.", "Only the nearest neighbours are listed, so longer bonds may be left out.", "The remaining notes are on the crystal's structure and ground state.", "The gap in r²SCAN is typically 20 to 30% too narrow, by our tests."], "caution": "Some of these results are doubtful; see the notes after them.", "values": {"host_band_gap_eV": 4.49, "stable_charges": null, "transition_levels": [{"charges": "+2/0", "above_valence_band_eV": null, "below_conduction_band_eV": null}, {"charges": "0/-1", "above_valence_band_eV": 0.76, "below_conduction_band_eV": 3.74}]}, "structure": {"cell": {"a": 10.553, "b": 8.23, "c": 5.495, "beta": 92.14}, "sites": [["Ca", "4e", 0, 0.1014, 0.25], ["Ca", "8f", 0.1157, 0.362, 0.546], ["Al", "8f", 0.2047, 0.1187, 0.912], ["N", "8f", 0.1221, 0.319, 0.0194], ["N", "8f", 0.1632, 0.0734, 0.5817]], "relaxed_in": "r²SCAN", "starting_structure": "a measured one from the Crystallography Open Database"}, "ground_state": {"method": "r²SCAN", "program": "our DFT code", "energy_above_hull_meV_per_atom": 0, "magnetic_order": "none"}, "notes_on_the_results": {"notes": ["Charges from +3 to −1 were calculated, in a supercell of 72 atoms whose images lie 9.9 Å apart. There, at one mean-value k-point, away from Γ, VASP relaxed 15 defect structures with PBEsol, and then, with r²SCAN, the best at each charge that the defect held. A relaxation stops, often at its first step in the second functional, once it is predicted to gain under 4 meV more in the first or 8 meV in the second, and that gain is counted. One that runs out of steps may have up to 50 meV left. The size correction (after Kumagai and Oba) uses a static permittivity of 15 to 20 by axis. Of two sites it is on the one that is lowest at a charge of −1, by 0.52 eV in PBEsol. Its other charges were started only there, and on another site its levels may differ.", "The study in r²SCAN has these doubts. The closed shell at a charge of +1 came out unstable beside a stable open one, from whose structure it wasn't started. So a lower form or spin of it may have been missed, and its energy and levels aren't settled. The hybrid ran only on its structures, so a level beside a charge of +1 isn't settled here either.", "As the Fermi level rises through the gap, the defect's charge seems to go from +2 to 0, then −1. (+2/0) isn't settled, and came out 0.72 eV above the valence-band top and 3.78 eV below the conduction-band bottom. It takes more than one electron at once (negative U), and there the charge +1 lies 0.39 eV higher. (0/−1) lies 0.76 eV above the valence-band top and 3.74 eV below the conduction-band bottom.", "Counting from the valence-band top, the study from r²SCAN's energies, in HSE06's gap of 3.7 eV, has (+2/0) unsettled at 0.06 eV; (0/−1) at 0.52 eV. That puts (0/−1) 3.23 eV below HSE06's conduction-band bottom. That study's energy at a charge of 0 isn't plain r²SCAN's, whose self-interaction tends to spread a carrier. The trapped hole's energy is taken from its orbital, as calculated in the same structure without that carrier. Not all of that study's levels are settled.", "At a charge of −1, it has 4 N at 2.18 to 2.50 Å, 4 Al at 2.66 to 2.87 Å and 2 Ca at 2.99 Å, where Ca had 6 N at 2.45 to 2.57 Å, 4 Al at 2.91 to 2.93 Å and 2 Ca at 2.93 Å (of which 2 N are now 2.94 Å away), and lies 0.4 Å off the site. At a charge of 0, with one unpaired electron and 62% of the atoms' spin on two N, it has 3 N at 2.13 to 2.31 Å, 4 Al at 2.54 to 2.92 Å and 2 Ca at 2.92 to 3.06 Å, where Ca had 6 N at 2.45 to 2.57 Å, 4 Al at 2.91 to 2.93 Å and 2 Ca at 2.93 Å (of which 3 N are now 2.73 to 3.00 Å away), and lies 0.5 Å off the site. At a charge of +2, with one unpaired electron and 88% of the atoms' spin on two N, it has 5 N at 2.07 to 2.41 Å, 2 Al at 2.50 to 2.54 Å and 2 Ca at 2.73 to 2.93 Å, where Ca had 6 N at 2.45 to 2.57 Å, 4 Al at 2.91 to 2.93 Å and 2 Ca at 2.93 Å (of which 2 Al are now 3.25 to 3.46 Å away and 1 N is now 3.12 Å away), and lies 0.5 Å off the site, and one N atom has moved 1.1 Å towards the defect's site.", "At a charge of +2, DD-RSH-CAM leaves a force of 0.9 eV/Å, net of any in the perfect cell, on an atom, so that state might gain up to some tenths of an eV by relaxing. With self-interaction taken out, the study in r²SCAN traps a hole 0.52 eV from the valence-band top, at a charge of 0. Methods can differ by half an eV or more on such a carrier, even on one structure.", "Another form of this crystal is 5 meV per atom lower, so this one may be unstable to a distortion that this supercell can't hold."]}, "run_times": {"this_property": ["Our DFT code, r²SCAN DFPT permittivity and Born charges with their ground state (18 atoms, 72 k-points, further k-points of its own for the field's response): 42 s on 4 vCPUs (Intel Xeon 6975P-C).", "Our DFT code, RPA@r²SCAN dielectric matrix at one q-point with its ground state (18 atoms, 2 k-points, 995 empty bands, 150 eV screening cutoff): 17 s on 16 vCPUs (AMD EPYC).", "Our DFT code, DD-RSH-CAM single point (18 atoms, 50 k-points): 84 s on 16 vCPUs (AMD EPYC).", "Our DFT code, DD-RSH-CAM's screened stand-in single point with band energies (18 atoms, 50 k-points, bands at 2 k-points): 2.0 min on 16 vCPUs (AMD EPYC).", "Our DFT code, r²SCAN single point (18 atoms, 48 k-points): 7 s on 4 vCPUs (AMD EPYC).", "Our DFT code, HSE06 single point with band energies (18 atoms, 50 k-points, bands at 2 k-points): 86 s on 16 vCPUs (AMD EPYC).", "Our DFT code, r²SCAN single point with band energies (18 atoms, 90 k-points, bands at 4 k-points): 13 s on 4 vCPUs (AMD EPYC).", "Our DFT code, r²SCAN DFPT Γ-point phonons, permittivity and Born charges with their ground state (18 atoms, 72 k-points, further k-points of its own for the field's response): 33 s on 16 vCPUs (AMD EPYC).", "pydefect, finite-size charge corrections, 26 runs: 2 to 3 s each on 4 vCPUs, summing to 58 s.", "Its runs, timed or not, include those on the perfect crystal, and the semilocal search for the defect's structures."]}}